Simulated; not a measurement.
{"formula": "Sc3InC2", "space_group": "P6_3/mmc", "property": "orbital make-up of the electronic states", "method": {"name": "r²SCAN, with Löwdin's projections of the states", "program": "our DFT code", "known_error": "In our tests on 61 crystals, our DFT code and VASP agreed within 0.05 eV on a centre and 1 point on a share nine times in ten, but another choice of orbitals often changes a share by 10 to 60% of itself, and typically moves a centre by 0.1 eV, or by 0.3 for an early metal's d and 0.7 for a metal's p."}, "notes": ["Our DFT code projects the states on free atoms' orbitals, made orthogonal by Löwdin's method, and our own script averages over energy, so counts and shares are approximate.", "A shell's centre is the mean energy of the middle 80% of its filled states, over all its element's atoms, and its marks are the means around their 10% and 90% points. Its count includes its share of the bonds, so a formally empty shell has one too.", "Energies are from the Fermi level, and states are counted down to −17 eV. A shell may have gaps between its marks, so its centre is a mean and needn't be a level. Weight in a distant band can pull a mark far out, and the centre too.", "Densities of states are of both spins, and are converged to about 5%, except beside narrow peaks and in dips. Those at the Fermi level are averaged over about 0.1 eV, so beside a steep edge they take in its tail.", "The rest of the states lies in shells that aren't named, such as most elements' outer s, or in no orbital, as between the atoms. Most metals' empty p shells aren't projected on, so their neighbours' counts and shares take in part of that weight.", "The d shell of Sc is wide enough to take in part of the neighbours' states, so its weight in the filled states and at the Fermi level can be too high.", "These states are calculated without spin–orbit coupling, which would split In 5p.", "The remaining notes are on the crystal's structure and ground state.", "r²SCAN can give a metal moments that are too large, or that the real one lacks, and can choose the wrong order."], "caution": "The crystal's structure or ground state is in some doubt; see the notes after the results.", "values": {"filled_shells": {"Sc 3d": {"electrons_per_atom": 1.7, "centre_eV": null, "lower_mark_eV": null, "upper_mark_eV": -0.3}, "In 5s": {"electrons_per_atom": 1.4, "centre_eV": -4.92, "lower_mark_eV": -7.5, "upper_mark_eV": -1.7}, "In 5p": {"electrons_per_atom": 2.1, "centre_eV": null, "lower_mark_eV": null, "upper_mark_eV": -0.3}, "C 2p": {"electrons_per_atom": 3.5, "centre_eV": -1.27, "lower_mark_eV": -2.6, "upper_mark_eV": -0.4}}, "states_at_the_fermi_level_per_eV_per_atom": 0.27, "mean_states_per_eV_per_atom_in_ranges_from_the_fermi_level": {"−1.5 to 0 eV": 0.99, "−0.3 to 0 eV": 0.77, "0 to 0.3 eV": 0.3, "0 to 1.5 eV": 0.27}, "shares_at_the_fermi_level_percent": {"In 5p": 34, "Sc 3d": 31, "C 2p": 26, "In 5s": 5, "the rest": 4}, "states_at_the_fermi_level_per_eV_per_atom_of_its_element": {"Sc 3d": 0.17, "In 5s": 0.082, "In 5p": 0.57, "C 2p": 0.21}}, "structure": {"cell": {"a": 3.358, "c": 21.155}, "sites": [["Sc", "2a", 0, 0, 0], ["Sc", "4f", "1/3", "2/3", 0.1174], ["In", "2b", 0, 0, 0.25], ["C", "4f", "1/3", "2/3", 0.5685]], "relaxed_in": "r²SCAN", "starting_structure": "a calculated one from the Open Quantum Materials Database"}, "ground_state": {"method": "r²SCAN", "program": "our DFT code", "energy_above_hull_meV_per_atom": 80, "magnetic_order": "antiferromagnetic"}, "notes_on_the_results": {"notes": ["Part of Sc 3d lies far down, among the s bands, which pull its lower mark down to −7.0 eV, and can pull its centre too, which comes out at −1.65 eV, so neither is given as a value.", "Part of In 5p lies far down, among the s bands, which pull its lower mark down to −6.3 eV, and can pull its centre too, which comes out at −2.31 eV, so neither is given as a value.", "Within 1.5 eV of the Fermi level the density of states, per eV and atom and averaged over about 0.1 eV, is highest (2.06) at −0.85 eV. It stays above half of that from −1.13 to −0.68 eV. Within 1.5 eV of the Fermi level it is lowest (0.094) at +0.75 eV.", "The remaining notes are on the crystal's structure and ground state.", "In its magnetic order, a distortion shifts atoms by up to 0.06 Å, which is averaged out in the structure that is given."]}, "run_times": {"this_property": ["Our DFT code, r²SCAN single point with density of states (24 atoms, 198 k-points, 960-point k-mesh for the density of states, spin-polarised): 2.4 min on 16 vCPUs (AMD EPYC)."]}}